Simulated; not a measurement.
{"formula": "Ca2Mn2N3", "space_group": "C2/m", "property": "orbital make-up of the electronic states", "method": {"name": "r²SCAN, with Löwdin's projections of the states", "program": "our DFT code", "known_error": "In our tests on 61 crystals, our DFT code and VASP agreed within 0.05 eV on a centre and 1 point on a share nine times in ten, but another choice of orbitals often changes a share by 10 to 60% of itself, and typically moves a centre by 0.1 eV, or by 0.3 for an early metal's d and 0.7 for a metal's p."}, "notes": ["Our DFT code projects the states on free atoms' orbitals, made orthogonal by Löwdin's method, and our own script averages over energy, so counts and shares are approximate.", "A shell's centre is the mean energy of the middle 80% of its filled states, over all its element's atoms, and its marks are the means around their 10% and 90% points. Its count includes its share of the bonds, so a formally empty shell has one too.", "What a shell has below the lowest energy that is counted, as in the 2s bands of N, O and F, is left out, so its count can be short.", "Energies are from the Fermi level, and states are counted down to −12 eV. A shell may have gaps between its marks, so its centre is a mean and needn't be a level. Weight in a distant band can pull a mark far out, and the centre too.", "Densities of states are of both spins, and are converged to about 5%, except beside narrow peaks and in dips. Those at the Fermi level are averaged over about 0.1 eV, so beside a steep edge they take in its tail.", "The rest of the states lies in shells that aren't named, such as most elements' outer s, or in no orbital, as between the atoms. Most metals' empty p shells aren't projected on, so their neighbours' counts and shares take in part of that weight.", "The empty d shell of Ca is projected on for the shares, and not for the counts.", "The d shell of Ca is wide enough to take in part of the neighbours' states, so its weight at the Fermi level can be too high.", "The remaining notes are on the crystal's structure and ground state.", "r²SCAN can give a metal moments that are too large, or that the real one lacks, and can choose the wrong order."], "caution": "The crystal's structure or ground state is in some doubt; see the notes after the results.", "structure": {"cell": {"a": 10.729, "b": 3.254, "c": 5.572, "beta": 106.84}, "sites": [["Ca", "4i", 0.3859, 0, 0.6851], ["Mn", "4i", 0.1511, 0, 0.8863], ["N", "2a", 0, 0, 0], ["N", "4i", 0.2837, 0, 0.2407]], "relaxed_in": "r²SCAN", "starting_structure": "a calculated one, made by putting other elements into a structure from the Materials Project or the Crystallography Open Database and relaxing it with the learned potential PET-OMat"}, "values": {"filled_shells": {"Mn 3d": {"electrons_per_atom": 5.4, "centre_eV": -3.03, "lower_mark_eV": -5.3, "upper_mark_eV": -0.8}, "N 2p": {"electrons_per_atom": 4.5, "centre_eV": -3.82, "lower_mark_eV": -5.5, "upper_mark_eV": -1.3}}, "states_at_the_fermi_level_per_eV_per_atom": 0.13, "mean_states_per_eV_per_atom_in_ranges_from_the_fermi_level": {"−1.5 to 0 eV": 0.47, "−0.3 to 0 eV": 0.25, "0 to 0.3 eV": 0.13, "0 to 1.5 eV": 0.23}, "shares_at_the_fermi_level_percent": {"Mn 3d": 56, "N 2p": 29, "Ca 3d": 7, "the rest": 8}, "states_at_the_fermi_level_per_eV_per_atom_of_its_element": {"Ca 3d": 0.032, "Mn 3d": 0.26, "N 2p": 0.09}}, "ground_state": {"method": "r²SCAN", "program": "our DFT code", "energy_above_hull_meV_per_atom": 10, "magnetic_order": "antiferromagnetic"}, "notes_on_the_results": {"notes": ["Within 1.5 eV of the Fermi level the density of states, per eV and atom and averaged over about 0.1 eV, is highest (0.77) at the lower end of that range. Within 1.5 eV of the Fermi level it is lowest (0.013) at +1.00 eV.", "The remaining notes are on the crystal's structure and ground state.", "Without a U, r²SCAN may turn an insulating nitride with moments into a metal: in our tests HSE06 opened a gap of over 0.3 eV in 12 of 40 such metals."]}, "run_times": {"this_property": ["Our DFT code, r²SCAN single point with density of states, 2 runs (7 atoms, 847 k-points, 5,733-point k-mesh for the density of states, spin-polarised): 96 s to 1.7 min each on 16 vCPUs (AMD EPYC).", "Of these, the runs added for the analysis of the shells (methods run: r²SCAN) used 26 vCPU-minutes.", "Of these, the runs added for the analysis of the Fermi level (methods run: r²SCAN) used 28 vCPU-minutes.", "A calculation may also rest on runs that weren't added for it."]}}